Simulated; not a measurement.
{"formula": "TlInP2Se6", "space_group": "P-1", "property": "an insulator's quasiparticle gap, with spin–orbit coupling", "method": {"name": "G₀W₀ with spin–orbit coupling, starting from the crystal as relaxed in r²SCAN+rVV10", "program": "dft", "run_in": "G₀W₀ with spin–orbit coupling", "as_run": ["G₀W₀ from r²SCAN, by the DFT code, on the structure that r²SCAN+rVV10 relaxed in the DFT code, with the screening's full dependence on frequency and without phonons. Each band edge is then moved as spin–orbit coupling moves it in r²SCAN."], "by_quantity": ["band gap, least direct gap: G₀W₀ from r²SCAN, plus r²SCAN's shift by spin–orbit coupling"], "in_general": "One step of many-body perturbation theory corrects the band edges, usually r²SCAN's. With elements beyond Ni, each then moves as spin–orbit coupling moves it in r²SCAN. Excitons and phonons are left out. On 23 heavy-atom crystals it missed measured gaps by 0.2 eV on average and 0.9 at worst, mostly too wide. Beyond those, CsF's was 0.8 too narrow. Copper's filled d levels make gaps about 1 eV too narrow, probably partly because our basis is incomplete. The DFT code calculates the quasiparticle levels, and r²SCAN's with and without the coupling. Our own scripts extrapolate the first in plane waves and k-points, interpolate them onto the crystal's denser bands, and add the coupling's effect.", "caveats": ["No parameter was fitted to measurement, but r²SCAN is G₀W₀'s usual start here because it came nearest to measured gaps in tests, which may have included this crystal."]}, "notes": ["G₀W₀ from r²SCAN, by the DFT code, on the structure that r²SCAN+rVV10 relaxed in the DFT code, with the screening's full dependence on frequency and without phonons. Each band edge is then moved as spin–orbit coupling moves it in r²SCAN."], "caution": "Some of these results are doubtful; see the notes after them.", "structure": {"cell": {"a": 6.47, "b": 7.585, "c": 12.169, "alpha": 100.61, "beta": 93.65, "gamma": 113.3}, "sites": [["Tl", "2i", 0.185, 0.3244, 0.0385], ["In", "2i", 0.293, 0.0689, 0.5919], ["P", "2i", 0.0689, 0.6562, 0.2958], ["P", "2i", 0.1996, 0.9485, 0.2458], ["Se", "2i", 0.0545, 0.2848, 0.5383], ["Se", "2i", 0.0944, 0.9788, 0.7758], ["Se", "2i", 0.2003, 0.5556, 0.8321], ["Se", "2i", 0.3292, 0.9146, 0.0897], ["Se", "2i", 0.3585, 0.5775, 0.3152], ["Se", "2i", 0.4685, 0.1587, 0.3898]], "relaxed_in": "r²SCAN+rVV10", "starting_structure": "a measured one from the Crystallography Open Database"}, "values": {"band_gap_by_G₀W₀_plus_r²SCAN's_shift_by_spin–orbit_coupling_in_eV": 2.46, "least_direct_gap_by_G₀W₀_plus_r²SCAN's_shift_by_spin–orbit_coupling_in_eV": 2.55, "excess_of_the_least_direct_gap_over_the_band_gap_by_G₀W₀_plus_r²SCAN's_shift_by_spin–orbit_coupling_in_eV": 0.1}, "notes_on_the_results": {"notes": ["Band gap in G₀W₀, with spin–orbit coupling: 2.46 eV, indirect, from the zone-boundary point k = (0, 0.5, 0) to a point near k = (0.02, −0.1, 0.39). The least direct gap is 2.55 eV, at a point near k = (−0.46, 0.35, 0.39). Here k is in the reciprocal axes of the conventional cell. Without the coupling the band gap is 2.48 eV. The steps and the error that follow are of that gap.", "In r²SCAN without rVV10, G₀W₀'s two edge states lie 1.80 eV apart. With bare exact exchange in place of r²SCAN's exchange and correlation they would lie 7.2 eV apart, so screening takes back 4.8 eV. The quasiparticles' weights Z are 0.76 at the top and 0.78 at the bottom.", "Convergence: 12 k-points, with the screening and the empty bands cut off at 100 eV, give an unconverged 2.45 eV. Extrapolating the mesh, from 6 and 12 points, changes that by 0.00 eV. Extrapolating the basis, by runs with harder PAW files and cutoffs of up to 260 eV on a coarser mesh, and by a remainder that is fitted to higher cutoffs in small cells, changes it by +0.04 eV. An edge lies between the mesh's points, where the correction is interpolated. The numerical error is about ±0.06 eV, mostly from the basis."], "on_the_method": {"caveats": ["An edge lies between the mesh's points, where the correction is interpolated. The numerical error is about ±0.06 eV, mostly from the basis."], "uncertainty_of_the_calculation": {"band gap": "0.06 eV"}}}, "run_times": {"this_calculation": ["G₀W₀@r²SCAN quasiparticle energies with their ground state, 2 runs (20 atoms): 30 s (6 k-points, 1,342 bands, 100 eV screening cutoff) and 54 s (2 k-points, 2,713 bands, 165 eV screening cutoff) on 16 vCPUs (AMD EPYC).", "G₀W₀@r²SCAN quasiparticle energies with their ground state, 2 runs (20 atoms): 37 s (12 k-points, 1,342 bands, 100 eV screening cutoff) and 2.2 min (2 k-points, 5,221 bands, 260 eV screening cutoff) on 60 vCPUs (AMD EPYC).", "G₀W₀@r²SCAN quasiparticle energies with their ground state, 2 runs (20 atoms, 2 k-points): 36 s (1,342 bands, 100 eV screening cutoff) and 52 s (1,450 bands, 105 eV screening cutoff) on 4 vCPUs (AMD EPYC).", "r²SCAN+rVV10 single point with band energies, 2 runs (20 atoms, 18 k-points): 6 s (bands at 5 k-points) and 19 s (bands at 7 k-points) on 16 vCPUs.", "r²SCAN single point (20 atoms, 18 k-points): 13 s on 4 vCPUs (AMD EPYC).", "r²SCAN single point (20 atoms, 90 k-points): 65 s on 16 vCPUs (Intel Xeon).", "r²SCAN single point with band energies, 3 runs (20 atoms, 18 k-points): from 22 s (bands at 88 k-points) to 29 s (bands at 105 k-points) on 16 vCPUs (AMD EPYC), summing to 78 s.", "r²SCAN single point with band energies (20 atoms, 18 k-points, bands at 5 k-points): 13 s on 4 vCPUs (AMD EPYC).", "r²SCAN+SOC single point with band energies (20 atoms, 18 k-points, with a search for the band edges over many further k-points): 32 s on 16 vCPUs (AMD EPYC).", "Together these used 4.2 vCPU-hours."]}}